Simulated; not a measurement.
{"formula": "BaCu3As3", "space_group": "Pm-3n", "property": "relaxed structure and formation energy", "method": {"name": "r²SCAN", "program": "dft", "known_error": "On compounds other than oxides and halides in our tests, it missed measured formation enthalpies by 0.06 eV per atom and volumes by 1.6% on average. Its competing phases and elements may have used any of our builds. Put on one zero, their energies agreed within 0.13 meV per atom in nine of ten, but about one magnetic run in fifty ended in another state."}, "notes": ["A learned potential took the relaxation's first steps, and DFT finished it. No distortion of lower symmetry was looked for, except any that an order of spins or orbitals brings, so the crystal may be unstable against one.", "The hull is built from a list of measured and predicted phases of these elements, in the same method. Most of those were relaxed by a learned potential and then loosely by DFT, which in a few left the potential's cell as it was.", "In our tests the cohesive energies of 22 transition metals missed by 0.4 eV per atom on average, and a compound carries its elements' errors in proportion.", "The states at the Fermi level are averaged over about 0.1 eV.", "The formation energy is relative to bcc Ba, fcc Cu and black As (not its usual form).", "Our list of phases has no other structure of this formula, so none was compared."], "values": {"formation_energy_eV_per_atom": -0.417, "energy_above_hull_meV_per_atom": 49, "cohesive_energy_eV_per_atom": 3.61, "band_gap_eV": 0.0, "states_at_fermi_level_per_eV_per_atom": 0.47, "unenhanced_sommerfeld_coefficient_mJ_per_K2_per_mol_of_atoms": 1.11, "density_g_per_cm3": 6.19, "volume_Å3_per_atom": 21.2, "magnetic_order": "none", "dimensions_of_bonding": 3, "is_polar": false, "nearest_neighbours_Å": {"Cu–As": 2.36, "Ba–Cu": 3.73}, "neighbours": {"Ba": "12 Cu at 3.73 Å and 12 As at 3.73 Å [BaAs₁₂ icosahedron]", "Cu": "4 As at 2.36 Å, 2 Cu at 3.34 Å and 4 Ba at 3.73 Å [CuAs₄ tetrahedron, angles 90 to 120°]", "As": "4 Cu at 2.36 Å and 4 Ba at 3.73 Å"}, "lowest_mixture_of_other_formulas": [{"formula": "BaCu8As4", "space_group": "I4/m", "share_of_atoms": 0.387, "formation_energy_eV_per_atom": -0.274, "structure_is_from": "the Materials Project"}, {"formula": "Ba2Cu3As4", "space_group": "Ibam", "share_of_atoms": 0.321, "formation_energy_eV_per_atom": -0.692, "structure_is_by_analogy": true}, {"formula": "BaCu2As4", "space_group": "Fddd", "share_of_atoms": 0.292, "formation_energy_eV_per_atom": -0.471, "structure_is_by_analogy": true}], "energy_above_that_mixture_meV_per_atom": 49}, "structure": {"cell": {"a": 6.67}, "sites": [["Ba", "2a", 0, 0, 0], ["Cu", "6c", 0.25, 0, 0.5], ["As", "6d", 0.25, 0.5, 0]], "relaxed_in": "r²SCAN", "before_relaxation": {"source": "a calculated one from the Alexandria database", "space_group": "Pm-3n", "cell": {"a": 6.735}, "sites": [["Ba", "2a", 0, 0, 0], ["Cu", "6c", 0.25, 0, 0.5], ["As", "6d", 0.25, 0.5, 0]]}}, "notes_on_the_results": {"notes": ["Through its 12 As, Ba shares faces with 8 Ba and 12 Cu, edges with 6 Ba, and corners with 12 Cu. Through its 4 As, Cu shares faces with 4 Ba, edges with 2 Cu, and corners with 4 Ba and 8 Cu (Cu–As–Cu 120°).", "The relaxed crystal is itself among the listed phases, one from Alexandria.", "No lower state came from starting with parallel spins."]}, "run_times": {"relaxation_and_ground_state": ["The learned potential PET-MAD, first guess at the structure, which DFT may not use (14 atoms): 10 s on 4 vCPUs (Intel Xeon).", "r²SCAN single point, 5 runs (14 atoms): from 9 s (108 k-points, light settings) to 39 s (500 k-points) on 4 vCPUs (Intel Xeon), summing to 1.9 min.", "r²SCAN relaxation (14 atoms, 128 k-points, 4 steps): 18 s on 4 vCPUs (Intel Xeon).", "r²SCAN single point with band energies, 2 runs (14 atoms, 256 k-points, bands at 48 k-points): 10 s each on 16 vCPUs (AMD EPYC).", "Together these used 15 vCPU-minutes."]}}